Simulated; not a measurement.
{"formula": "Zn2P2S7", "space_group": "C2", "property": "electronic permittivity and Born charges", "method": {"name": "HSE06 perturbation theory, with the ions held, on the structure from r²SCAN", "program": "dft", "known_error": "In our tests of HSE06 on 19 crystals without moments, the electronic permittivity was typically 2% from the measured one, and at worst 35% too low."}, "notes": ["The indices and the reflectance, at normal incidence, hold well below the gap and above the vibrations, and the polarisability is by Clausius and Mossotti's relation. A single permittivity is a mean over directions, and the single index and the reflectance follow from the mean electronic permittivity. The principal indices are listed lowest first, and the birefringence is their spread.", "Tensors have x along a and y in the plane of a and b, and a Born tensor is that of the atom at its site's listed position, with a row for each direction of the field. An element's sites are numbered in the structure's order.", "The structure's stability wasn't tested in HSE06.", "The remaining notes are on the crystal's structure and ground state.", "The gap in r²SCAN is typically 20 to 30% too narrow, by our tests."], "values": {"electronic_permittivity": 5.02, "refractive_index": 2.24, "principal_refractive_indices": [2.179, 2.239, 2.302], "birefringence": 0.123, "reflectance_below_the_gap": 0.147, "electronic_polarisability_Å3_per_formula_unit": 32.6, "electronic_permittivity_tensor": [[5.03, 0, 0.07], [0, 4.75, 0], [0.07, 0, 5.28]], "born_charges_e": [{"site": "Zn", "mean": 2.14, "tensor": [[2.2, 0.42, 0.06], [-0.38, 2.09, 0.32], [-0.06, -0.39, 2.13]]}, {"site": "P", "mean": 2.9, "tensor": [[3.15, 0.53, -0.22], [-0.58, 2.44, 0.76], [0.07, -0.63, 3.1]]}, {"site": "S1", "mean": -1.31, "tensor": [[-0.84, 0, -0.17], [0, -0.78, 0], [-0.37, 0, -2.32]]}, {"site": "S2", "mean": -1.36, "tensor": [[-2.11, 0.26, 0.52], [0.11, -0.95, -0.02], [0.48, -0.24, -1.02]]}, {"site": "S3", "mean": -1.66, "tensor": [[-1.21, -0.57, -0.23], [-0.39, -1.69, -0.37], [-0.14, -0.18, -2.07]]}, {"site": "S4", "mean": -1.37, "tensor": [[-1.62, 0.63, -0.05], [0.73, -1.5, 0.15], [-0.17, 0.37, -0.99]]}]}, "structure": {"cell": {"a": 10.647, "b": 5.617, "c": 8.294, "beta": 105.78}, "sites": [["Zn", "4c", 0.2048, 0, 0.6484], ["P", "4c", 0.0771, 0.9723, 0.2096], ["S", "2a", 0, 0.204, 0], ["S", "4c", 0.0525, 0.7617, 0.7252], ["S", "4c", 0.1356, 0.2301, 0.3968], ["S", "4c", 0.2201, 0.789, 0.1506]], "relaxed_in": "r²SCAN", "starting_structure": "a calculated one from the Open Quantum Materials Database"}, "ground_state": {"method": "r²SCAN", "program": "dft", "energy_above_hull_meV_per_atom": 9, "magnetic_order": "none"}, "run_times": {"this_property": ["HSE06 single point (11 atoms, 24 k-points): 16 s on 16 vCPUs (AMD EPYC).", "HSE06 DFPT permittivity and Born charges with their ground state (11 atoms, 24 k-points, further k-points of its own for the field's response): 45 s on 16 vCPUs (AMD EPYC).", "Together these used 16 vCPU-minutes."]}}